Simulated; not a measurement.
{"formula": "MnSb2O6", "space_group": "P321", "property": "orbital make-up of the electronic states", "method": {"name": "r²SCAN+U (U = 1.7 eV on Mn), with Löwdin's projections of the states", "program": "our DFT code", "known_error": "In our tests on eleven compounds of Cr to Ni, VASP's U, which acts on other orbitals than our DFT code's, gave the d states 1 to 9 points more of the valence edge, in one made the lowest empty state another band's, and moved the d states' centre up by up to 0.4 eV and the anion's p down by up to 0.6 in the five where those were compared, while another choice of orbitals often changes a share by 10 to 60% of itself."}, "notes": ["Our DFT code projects the states on free atoms' orbitals, made orthogonal by Löwdin's method, and our own script averages over energy, so counts and shares are approximate.", "A shell's centre is the mean energy of the middle 80% of its filled states, over all its element's atoms, and its marks are the means around their 10% and 90% points. Its count includes its share of the bonds, so a formally empty shell has one too.", "What a shell has below the lowest energy that is counted, as in the 2s bands of N, O and F, is left out, so its count can be short.", "Energies are from the valence-band top, and states are counted down to −12 eV, or −17 for Sb 5s. A shell may have gaps between its marks, so its centre is a mean and needn't be a level. Weight in a distant band can pull a mark far out, and the centre too.", "The U lowers the filled states of the shell that it acts on and raises the empty ones, so these figures depend on its size.", "The shares of the highest filled and the lowest empty state are means over any states that are degenerate with them. Those within 0.3 eV can differ, since a flatter band nearby can outweigh that state.", "The rest of the states lies in shells that aren't named, such as most elements' outer s, or in no orbital, as between the atoms. At the lowest empty state it is so large that the named shells are a poor description. Most metals' empty p shells aren't projected on, so their neighbours' counts and shares take in part of that weight.", "These states are calculated without spin–orbit coupling, which would split Sb 5p.", "The remaining notes are on the crystal's structure and ground state.", "In our tests on oxides of divalent Mn or Ni, the gap in r²SCAN with a U was mostly too narrow, by up to 1.8 eV.", "r²SCAN+U can choose the wrong magnetic order, or give one to a crystal that really has none."], "caution": "The crystal's structure or ground state is in some doubt; see the notes after the results.", "values": {"filled_shells": {"Mn 3d": {"electrons_per_atom": 5.1, "centre_eV": -2.06, "lower_mark_eV": -4.5, "upper_mark_eV": -0.3}, "Sb 5s": {"electrons_per_atom": 0.7, "centre_eV": -9.33, "lower_mark_eV": -10.6, "upper_mark_eV": -7.1}, "Sb 5p": {"electrons_per_atom": 1.1, "centre_eV": -5.89, "lower_mark_eV": -7.3, "upper_mark_eV": -3.8}, "O 2p": {"electrons_per_atom": 5.1, "centre_eV": -3.78, "lower_mark_eV": -7.2, "upper_mark_eV": -1.7}}, "shares_within_0.3_eV_of_the_valence_band_top_percent": {"Mn 3d": 56, "O 2p": 39, "Sb 5p": 1, "the rest": 4}, "shares_within_0.3_eV_of_the_conduction_band_bottom_percent": {"Sb 5s": 38, "O 2p": 22, "Sb 5p": 1, "the rest": 39}, "shares_of_the_highest_filled_state_percent": {"Mn 3d": 52, "O 2p": 43, "Sb 5p": 1, "the rest": 3}, "shares_of_the_lowest_empty_state_percent": {"Sb 5s": 38, "O 2p": 18, "Sb 5p": 1, "the rest": 43}, "other_spins_edge_below_the_valence_band_top_eV": 0.17, "other_spins_edge_above_the_conduction_band_bottom_eV": 0.09, "top_and_bottom_have_opposite_spins": false}, "structure": {"cell": {"a": 8.84, "c": 4.737}, "sites": [["Mn", "3e", 0.3681, 0, 0], ["Sb", "1a", 0, 0, 0], ["Sb", "2d", "1/3", "2/3", 0.4934], ["Sb", "3f", 0.6954, 0, 0.5], ["O", "6g", 0.104, 0.2128, 0.2366], ["O", "6g", 0.1174, 0.589, 0.2711], ["O", "6g", 0.2206, 0.7752, 0.7184]], "relaxed_in": "r²SCAN+U (U = 1.7 eV on Mn)", "starting_structure": "a measured one from the Crystallography Open Database"}, "ground_state": {"method": "r²SCAN+U", "program": "our DFT code", "energy_above_hull_meV_per_atom": 0, "magnetic_order": "ferrimagnetic", "kind_of_order_is_decided_in_this_method": false}, "notes_on_the_results": {"notes": ["The remaining notes are on the crystal's structure and ground state.", "The magnetic order is undecided, since the lowest states are too close to rank with confidence.", "The gap depends on the order: in r²SCAN+U and on the same k-points, another state, with opposed spins and no net moment, has a gap that is 0.20 eV wider."]}, "run_times": {"this_property": ["Our DFT code, r²SCAN+U single point with density of states (27 atoms, 96 k-points, 768-point k-mesh for the density of states, spin-polarised): 6.0 min on 16 vCPUs (AMD EPYC)."]}}